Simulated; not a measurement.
{"formula": "Sr8ZnBi5", "space_group": "I-4", "property": "magnetic ground state among collinear orders", "method": {"name": "r²SCAN+rVV10", "program": "dft", "known_error": "On metals with no moment on V to Ni or in an f shell in our tests, it told rightly whether a magnet has a net moment or is an antiferromagnet in 4 of 7, gave moments to 7 of 18 that have no magnetic order, and made weak magnets' moments several times too large. Its competing phases and elements may have used any of our builds. Put on one zero, their energies agreed within 0.13 meV per atom in nine of ten, but about one magnetic run in fifty ended in another state."}, "notes": ["The moments are spins alone, and a site's is that within a sphere whose radius is about 0.4 of its atom's shortest bond.", "The values with spin–orbit coupling rest on a further run, with no atom moved and the spins started along c. All the others leave it out.", "The polarisation is averaged over about 0.1 eV.", "r²SCAN+rVV10 can give a metal moments that are too large, or that the real one lacks, and can choose the wrong order."], "caution": "Some of these results are doubtful; see the notes after them.", "values": {"magnetic_order": "ferromagnetic", "kind_of_order_is_decided_in_this_method": true, "net_moment_μB_per_formula_unit": 1.0, "magnetisation_T": 0.023, "site_moments_μB": {"Zn": 0.24}, "spin_polarisation_at_fermi_level_percent": 100, "whole_band_gap_of_the_insulating_spin_eV": 0.75, "with_spin_orbit": {"sizes_of_spin_moments_μB": {"Zn": 0.24}, "net_spin_moment_μB_per_formula_unit": 1.02}, "without_it_on_the_same_k_points": {"sizes_of_spin_moments_μB": {"Zn": 0.24}, "net_spin_moment_μB_per_formula_unit": 1.0}, "list_of_orders": [{"order": "parallel spins", "energy_meV_per_magnetic_atom": 0}, {"order": "spins opposed in half of the Zn–Zn pairs at 8.75 Å", "energy_meV_per_magnetic_atom": 10.8}, {"order": "spins opposed in 3/4 of the Zn–Zn pairs at 8.75 Å", "energy_meV_per_magnetic_atom": 19.2}, {"order": "no moments", "energy_meV_per_magnetic_atom": 114}]}, "structure": {"cell": {"a": 10.088, "c": 10.132}, "sites": [["Sr", "8g", 0.075, 0.3307, 0.9494], ["Sr", "8g", 0.0735, 0.1834, 0.3135], ["Zn", "2a", 0, 0, 0], ["Bi", "2c", 0, 0.5, 0.25], ["Bi", "8g", 0.1348, 0.2538, 0.6302]], "relaxed_in": "r²SCAN+rVV10", "starting_structure": "a calculated one from the Alexandria database"}, "ground_state": {"method": "r²SCAN+rVV10", "program": "dft", "energy_above_hull_meV_per_atom": 76}, "notes_on_the_results": {"notes": ["By their coarse meshes of k-points, the list's energies can be several meV off.", "This is the lowest state found from five collinear starts. The list's distances and energies, per Zn, are from rougher runs with fewer k-points, on the structure relaxed from parallel spins. With the two compared states relaxed and with the full k-points, the best other state lies 12.4 meV per Zn higher. Most of the moment lies outside the spheres of the atoms that count as magnetic, so these energies aren't couplings between those atoms' spins.", "It is a half-metal, with its gap in the minority spin."]}}